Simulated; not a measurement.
{"formula": "Zn4ZrTiO8", "space_group": "C2/m", "property": "orbital make-up of the electronic states", "method": {"name": "r²SCAN, with Löwdin's projections of the states", "program": "our DFT code", "known_error": "In our tests on 61 crystals, our DFT code and VASP agreed within 0.05 eV on a centre and 1 point on a share nine times in ten, but another choice of orbitals often changes a share by 10 to 60% of itself, and typically moves a centre by 0.1 eV, or by 0.3 for an early metal's d and 0.7 for a metal's p."}, "notes": ["Our DFT code projects the states on free atoms' orbitals, made orthogonal by Löwdin's method, and our own script averages over energy, so counts and shares are approximate.", "A shell's centre is the mean energy of the middle 80% of its filled states, over all its element's atoms, and its marks are the means around their 10% and 90% points. Its count includes its share of the bonds, so a formally empty shell has one too.", "What a shell has below the lowest energy that is counted, as in the 2s bands of N, O and F, is left out, so its count can be short.", "In our tests against measurement (in arXiv:1505.05245 and arXiv:2007.11150), r²SCAN put the d states of Zn and Cd 1.6 to 3.2 eV too high.", "Energies are from the valence-band top, and states are counted down to −12 eV, or −17 for Zn 3d. A shell may have gaps between its marks, so its centre is a mean and needn't be a level. Weight in a distant band can pull a mark far out, and the centre too.", "The shares of the highest filled and the lowest empty state are means over any states that are degenerate with them. Those within 0.3 eV can differ, since a flatter band nearby can outweigh that state.", "The rest of the states lies in shells that aren't named, such as most elements' outer s, or in no orbital, as between the atoms. Most metals' empty p shells aren't projected on, so their neighbours' counts and shares take in part of that weight.", "The remaining notes are on the crystal's structure and ground state.", "The gap in r²SCAN is typically 20 to 30% too narrow, by our tests."], "structure": {"cell": {"a": 10.614, "b": 5.94, "c": 6.145, "beta": 125.16}, "sites": [["Zn", "4e", 0.25, 0.25, 0], ["Zn", "4i", 0.3607, 0, 0.6056], ["Zr", "2a", 0, 0, 0], ["Ti", "2c", 0, 0, 0.5], ["O", "4i", 0.226, 0, 0.7355], ["O", "4i", 0.2385, 0, 0.2164], ["O", "8j", 0.0028, 0.2282, 0.2642]], "relaxed_in": "r²SCAN", "starting_structure": "a calculated one from the Materials Project"}, "values": {"filled_shells": {"Zn 3d": {"electrons_per_atom": 9.9, "centre_eV": -4.75, "lower_mark_eV": -5.8, "upper_mark_eV": -2.6}, "Zr 4d": {"electrons_per_atom": 1.8, "centre_eV": -4.18, "lower_mark_eV": -6.1, "upper_mark_eV": -2.0}, "Ti 3d": {"electrons_per_atom": 1.9, "centre_eV": -3.82, "lower_mark_eV": -5.8, "upper_mark_eV": -1.7}, "O 2p": {"electrons_per_atom": 5.1, "centre_eV": -3.06, "lower_mark_eV": -5.7, "upper_mark_eV": -0.9}}, "shares_within_0.3_eV_of_the_valence_band_top_percent": {"O 2p": 78, "Zn 3d": 18, "Ti 3d": 1, "Zr 4d": 1, "the rest": 1}, "shares_within_0.3_eV_of_the_conduction_band_bottom_percent": {"Ti 3d": 71, "O 2p": 11, "Zr 4d": 8, "the rest": 10}, "shares_of_the_highest_filled_state_percent": {"O 2p": 81, "Zn 3d": 18, "the rest": 1}, "shares_of_the_lowest_empty_state_percent": {"Ti 3d": 63, "Zr 4d": 10, "O 2p": 7, "Zn 3d": 1, "the rest": 19}}, "ground_state": {"method": "r²SCAN", "program": "our DFT code", "energy_above_hull_meV_per_atom": 76, "magnetic_order": "none"}, "run_times": {"this_property": ["Our DFT code, r²SCAN single point with density of states (14 atoms, 6×6×6 k-mesh, 13×13×13 k-mesh for the density of states): 38 s on 16 vCPUs (AMD EPYC)."]}}